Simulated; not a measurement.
{"formula": "TlIn3S5", "space_group": "C2/m", "property": "lattice thermal conductivity", "of": {"temperature_K": 300}, "method": {"name": "the phonons' Boltzmann equation with three-phonon, four-phonon and isotope scattering, and wave-like tunnelling between branches, on forces from r²SCAN", "program": "The DFT code, phono3py 4.13 and FourPhonon 1.3, with our own scripts for the force constants", "known_error": "In our test of r²SCAN near 300 K on 7 crystals with such strongly damped phonons, it was typically a factor of 1.4 from the measured value, and mostly too low."}, "notes": ["The conductivity is a mean over directions, for the perfect lattice as it is at 0 K, whether or not that survives to this temperature.", "The force constants were fitted to the forces in 78 randomly displaced supercells, with Born charges found by perturbation theory with r²SCAN.", "The strongest bonds set the cubic forces' share, which says little of a loosely held atom.", "The carriers' medians are weighted by the heat that each mode carries, and that of the free path needn't be the product of the other two. These medians follow whichever modes still carry the heat, so more scattering can raise them.", "The carriers' speed along a direction is only its part that way, and the figures that name no direction are of the mean.", "Branches are counted from the lowest at each wavevector.", "The phonons' mesh has 390 wavevectors, and a listed mode's share of the heat is that of all its equivalent wavevectors together. The modes nearest Γ also stand for the longer waves that the mesh misses, so their shares, and those of the lowest frequencies, depend on the mesh. The four-phonon rates are sampled at random, so the lifetime and share of a mode that is scattered mostly that way can be far off.", "Tunnelling between branches is in the conductivity, and is left out of the shares of the heat and of the medians.", "An element's sites are numbered in the order in which the structure lists them.", "Wavevectors q are in the reciprocal axes of the conventional cell.", "The vibrations are calculated without spin–orbit coupling, which can shift them with such heavy atoms.", "The remaining notes are on the crystal's structure and ground state.", "The gap in r²SCAN is typically 20 to 30% too narrow, by our tests."], "caution": "Some of these results are doubtful; see the notes after them.", "values": {"conductivity_W_per_m_K": 0.73, "conductivity_by_axis_W_per_m_K": {"a": 0.48, "b": 1.2, "c": 0.62}, "principal_conductivities_W_per_m_K": [0.41, 0.63, 1.2], "isotopically_pure_conductivity_W_per_m_K": 0.73, "conductivity_in_100_nm_grains_W_per_m_K": 0.68, "conductivity_by_axis_within_one_100_nm_grain_W_per_m_K": {"a": 0.43, "b": 1.1, "c": 0.57}, "frequency_below_which_heat_is_carried_in_100_nm_grains_cm-1": {"50%": 61, "90%": 202}, "percent_of_heat_by_the_lowest_three_branches_in_100_nm_grains": 27, "lattice_thermal_diffusivity_mm2_per_s": 0.46, "isochoric_heat_capacity_MJ_per_m3_K": 1.59, "heat_carriers": {"median_free_path_nm": 2.8, "median_speed_km_per_s": 1.4, "median_lifetime_ps": 2.1, "percent_of_heat_capacity_that_carries_half_the_heat": 3.8}, "heat_carriers_along_the_best_direction": {"median_speed_km_per_s": 1.2, "median_lifetime_ps": 1.7, "percent_of_heat_capacity_that_carries_half_the_heat": 4.1}, "heat_carriers_along_the_worst_direction": {"median_speed_km_per_s": 0.91, "median_lifetime_ps": 11, "percent_of_heat_capacity_that_carries_half_the_heat": 0.2}, "frequency_below_which_heat_is_carried_cm-1": {"50%": 54, "90%": 193}, "percent_of_heat_by_frequency_cm-1": {"0 to 25": 33, "25 to 50": 15, "50 to 75": 14, "75 to 100": 14, "100 to 125": 7, "125 to 150": 4, "150 to 175": 2, "175 to 200": 3, "200 to 225": 2, "225 to 250": 2, "over 250": 5}, "percent_of_heat_by_branch": {"1": 11, "2": 12, "3": 10, "4": 1, "5": 1, "6": 2, "7 to 54": 62}, "modes_that_carry_the_most_heat": [{"branch": 3, "at": "q = (0, 0, 1/5)", "equivalent_wavevectors": 2, "frequency_cm-1": 21, "speed_km_per_s": 3.0, "lifetime_ps": 21, "percent_of_heat": 3.3}, {"branch": 2, "at": "q = (0, 1/13, 1/5)", "equivalent_wavevectors": 4, "frequency_cm-1": 18, "speed_km_per_s": 1.7, "lifetime_ps": 20, "percent_of_heat": 1.8}, {"branch": 3, "at": "q = (1/3, 0, −1/5)", "equivalent_wavevectors": 2, "frequency_cm-1": 20, "speed_km_per_s": 2.4, "lifetime_ps": 18, "percent_of_heat": 1.8}, {"branch": 3, "at": "q = (1/3, 0, 0)", "equivalent_wavevectors": 2, "frequency_cm-1": 18, "speed_km_per_s": 2.4, "lifetime_ps": 17, "percent_of_heat": 1.7}, {"branch": 3, "at": "q = (0, 1/13, 0)", "equivalent_wavevectors": 2, "frequency_cm-1": 23, "speed_km_per_s": 2.4, "lifetime_ps": 13, "percent_of_heat": 1.6}, {"branch": 1, "at": "q = (1/3, 0, −1/5)", "equivalent_wavevectors": 2, "frequency_cm-1": 10, "speed_km_per_s": 1.3, "lifetime_ps": 51, "percent_of_heat": 1.6}, {"branch": 2, "at": "q = (0, 1/13, 0)", "equivalent_wavevectors": 2, "frequency_cm-1": 13, "speed_km_per_s": 1.9, "lifetime_ps": 19, "percent_of_heat": 1.5}, {"branch": 2, "at": "q = (1/3, 0, 0)", "equivalent_wavevectors": 2, "frequency_cm-1": 11, "speed_km_per_s": 1.5, "lifetime_ps": 37, "percent_of_heat": 1.5}], "heat_capacity_weighted_anharmonic_linewidth_percent_of_frequency": 5.9, "cubic_forces_at_classical_thermal_displacements_percent_of_harmonic": 19, "four_phonon_percent_of_heat_carrying_phonons_scattering": 20, "tunnelling_percent_of_conductivity": 35}, "structure": {"cell": {"a": 20.585, "b": 3.86, "c": 12.926, "beta": 121.52}, "sites": [["Tl", "4i", 0.2372, 0, 0.2987], ["In", "2a", 0, 0, 0], ["In", "2c", 0, 0, 0.5], ["In", "4i", 0.3374, 0, 0.0986], ["In", "4i", 0.4537, 0, 0.6947], ["S", "4i", 0.0725, 0, 0.8894], ["S", "4i", 0.113, 0, 0.4498], ["S", "4i", 0.239, 0, 0.8709], ["S", "4i", 0.4128, 0, 0.8442], ["S", "4i", 0.4357, 0, 0.3435]], "relaxed_in": "r²SCAN", "starting_structure": "a measured one from the Crystallography Open Database"}, "ground_state": {"method": "r²SCAN", "program": "dft", "energy_above_hull_meV_per_atom": 0, "magnetic_order": "none"}, "notes_on_the_results": {"notes": ["The direction of the lowest principal value lies 2° from the normal to b and c.", "The conductivity would be 21% higher without four-phonon scattering, and 1% lower in the relaxation-time approximation.", "Our own correction for the longest sound waves, which phono3py's mesh samples poorly, gives 6% of the conductivity.", "The grains' walls are taken to scatter every phonon. The conductivity in grains includes 0.25 W/(m K) of tunnelling, which was calculated again with the walls' scattering added to the modes' widths. The values by axis within one grain include tunnelling.", "Tunnelling isn't calculated again for the mean values without four-phonon scattering and with one isotope of each element, but is held at 0.25 W/(m K).", "By the fitted force constants, the lowest optical mode at Γ is 23 cm⁻¹, moving the atoms mostly along b, with 99% of its kinetic energy on Tl; and the lowest mode of the waves that double the cell, at q = (1, 0, 1/2), is 14 cm⁻¹, with 55% of its kinetic energy on In (25% on In3 and 16% on In2), 24% on S and 21% on Tl. Under 40 cm⁻¹ the fit can be off by tens of cm⁻¹, and can hide a weak instability. A mode can be low because its atoms are heavy, so these shares needn't show which atom is held most loosely.", "At 300 K its phonons are strongly damped. Heat then also shifts their frequencies, which is left out, and can change the value by a third or more.", "A separate calculation of its harmonic spectrum, by frozen waves, found no imaginary mode at its own wavevectors."]}, "run_times": {"this_property": ["Drawing of randomly displaced supercells: 2 s on 4 vCPUs (AMD EPYC).", "r²SCAN single point, 82 runs: from 8 s (54 atoms, 5 k-points) to 41 s (90 atoms, 12 k-points) on 16 vCPUs, summing to 26 min.", "r²SCAN DFPT permittivity and Born charges with their ground state (18 atoms, 40 k-points, further k-points of its own for the field's response): 81 s on 4 vCPUs (AMD EPYC 9R45).", "phono3py and FourPhonon, phonon Boltzmann transport with three-phonon scattering and randomly sampled four-phonon processes, after a fit of force constants to given forces (18 atoms, 390 three-phonon q-points): 6.2 min on 16 vCPUs (Intel Xeon).", "Together these used 8.7 vCPU-hours."]}}